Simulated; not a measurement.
{"formula": "Ba2RhPd3Bi4", "space_group": "P-4m2", "property": "plasma frequency and Fermi velocity", "method": {"name": "r²SCAN+rVV10", "program": "The DFT code and BoltzTraP2 26.3.1", "known_error": "In our tests on 28 metals, its plasma frequencies missed the measured ones by 13% in the median and were mostly too high, most of all in the magnets Fe and FeSn, at 1.7 and 2.6 times the measured."}, "notes": ["BoltzTraP2 interpolated the bands from 1350 irreducible k-points. The sums over the Fermi surface are at 300 K, without spin–orbit coupling. The plasma frequency is Drude's, unscreened. All electrons are taken to have one mean free path λ, which isn't calculated. Correlations that make electrons heavier are left out."], "structure": {"cell": {"a": 4.867, "c": 10.883}, "sites": [["Ba", "2g", 0, 0.5, 0.2429], ["Rh", "1a", 0, 0, 0], ["Pd", "1b", 0.5, 0.5, 0], ["Pd", "2g", 0, 0.5, 0.6282], ["Bi", "1c", 0.5, 0.5, 0.5], ["Bi", "1d", 0, 0, 0.5], ["Bi", "2g", 0, 0.5, 0.8823]], "relaxed_in": "r²SCAN+rVV10", "starting_structure": "a calculated one from the Alexandria database"}, "values": {"plasma_frequency_eV": 4.06, "rms_fermi_velocity_1e5_m_per_s": 5.28, "resistivity_times_mean_free_path_1e-16_ohm_m2": 17.1, "lowest_plasma_frequency_eV": 1.39, "highest_plasma_frequency_eV": 4.87, "resistivity_times_mean_free_path_along_best_axis_1e-16_ohm_m2": 12.1, "resistivity_times_mean_free_path_along_worst_axis_1e-16_ohm_m2": 106}, "ground_state": {"method": "r²SCAN+rVV10", "program": "dft", "energy_above_hull_meV_per_atom": 19, "magnetic_order": "none"}, "notes_on_the_results": {"notes": ["The plasma frequency is 4.87 eV in the ab plane and 1.39 along c, with a root mean square of 4.06. On their own k-mesh, these sums have 0.58 states per eV and atom at the Fermi level.", "The resistivity times λ is 12.1 × 10⁻¹⁶ Ω m² in the ab plane and 106 along c, with a harmonic mean of 17.1."]}, "run_times": {"this_property": ["r²SCAN+rVV10 single point with band energies, 10 runs (10 atoms, 192 k-points): from 16 s (bands at 40 k-points) to 52 s (bands at 675 k-points) on 16 vCPUs, summing to 6.1 min.", "BoltzTraP2, band interpolation and Boltzmann transport, 5 runs (10 atoms, 6 bands): from 3 s (40 irreducible k-points) to 12 s (1,350 irreducible k-points) on 4 vCPUs (AMD EPYC), summing to 29 s.", "Together these used 1.7 vCPU-hours."]}}